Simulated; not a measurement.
{"formula": "Rb2AgRhCl6", "space_group": "Fm-3m", "property": "spin–orbit splittings at the band edges", "method": {"name": "r²SCAN with spin–orbit coupling", "program": "dft", "known_error": "In our tests on 11 semiconductors with no atom heavier than tellurium, r²SCAN's split-off energies were typically 5% under the measured ones (in Carrier and Wei, arXiv:cond-mat/0403409), while its gaps are usually too narrow, and its spin splittings have had only one test against measurement (Sakano et al., arXiv:1205.3005)."}, "notes": ["The bands, and so the gap, were made self-consistent with spin–orbit coupling, with no atom moved.", "The crystal has an inversion, which with time reversal keeps every level twofold, so no band's spins are split.", "The remaining notes are on the crystal's structure and ground state.", "r²SCAN+rVV10 puts Cu's and Ag's filled d levels too high, so such a compound's gap is typically 1 to 2 eV too narrow, and can close."], "values": {"r²SCAN_gap_without_the_coupling_eV": 1.04, "r²SCAN_gap_with_the_coupling_eV": 0.97, "valence_top_at": "X", "conduction_bottom_at": "X", "valence_spin_splitting_meV": 0, "valence_spin_splitting_coefficient_α_eV_Å": 0, "conduction_spin_splitting_meV": 0, "conduction_spin_splitting_coefficient_α_eV_Å": 0}, "structure": {"cell": {"a": 9.968}, "sites": [["Rb", "8c", 0.25, 0.25, 0.25], ["Ag", "4a", 0, 0, 0], ["Rh", "4b", 0.5, 0.5, 0.5], ["Cl", "24e", 0.2632, 0, 0]], "relaxed_in": "r²SCAN+rVV10", "starting_structure": "a calculated one from the Open Quantum Materials Database"}, "ground_state": {"method": "r²SCAN+rVV10", "program": "dft", "energy_above_hull_meV_per_atom": 0, "magnetic_order": "none"}, "notes_on_the_results": {"notes": ["Without the coupling, neither edge is a threefold level that lies clear of the other bands, so no split-off energy is given."]}, "run_times": {"this_property": ["r²SCAN single point, 2 runs (10 atoms): 5 s (4×4×4 k-mesh) and 6 s (6×6×6 k-mesh) on 4 vCPUs (Intel Xeon).", "r²SCAN single point with band energies, 2 runs (10 atoms, 4×4×4 k-mesh): 6 s (bands at 3 k-points) and 8 s (bands at 20 k-points) on 4 vCPUs (Intel Xeon).", "r²SCAN+SOC single point with band energies (10 atoms, 4×4×4 k-mesh, with a search for the band edges over many further k-points): 12 s on 16 vCPUs (Intel Xeon).", "Together these used 4.9 vCPU-minutes."]}}